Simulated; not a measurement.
{"formula": "K3Cr2P3S12", "space_group": "P2_1/c", "property": "a calculation that gave no result", "of": {"calculation": "magnetocrystalline anisotropy", "settings": {"functional": "r2SCAN", "self-consistent": false}}, "method": {"name": "magnetocrystalline anisotropy, for the crystal as relaxed in r²SCAN+rVV10", "program": "dft"}, "notes": ["The remaining notes are on the crystal's structure and ground state.", "Without a U, the gap in r²SCAN+rVV10 of a compound with moments on an open d shell can be several times too narrow.", "r²SCAN+rVV10 can choose the wrong magnetic order, or give one to a crystal that really has none."], "structure": {"cell": {"a": 9.711, "b": 11.987, "c": 19.288, "beta": 113.69}, "sites": [["K", "4e", 0.1938, 0.1324, 0.1998], ["K", "4e", 0.2786, 0.0723, 0.5455], ["K", "4e", 0.2996, 0.0742, 0.8813], ["Cr", "4e", 0.2394, 0.7249, 0.7911], ["Cr", "4e", 0.2261, 0.7169, 0.6028], ["P", "4e", 0.0268, 0.1801, 0.3522], ["P", "4e", 0.2471, 0.7444, 0.4491], ["P", "4e", 0.4867, 0.6216, 0.7468], ["S", "4e", 0.0621, 0.6553, 0.6667], ["S", "4e", 0.0571, 0.6262, 0.0719], ["S", "4e", 0.0845, 0.6117, 0.2527], ["S", "4e", 0.1156, 0.6492, 0.8669], ["S", "4e", 0.1202, 0.6299, 0.477], ["S", "4e", 0.2476, 0.1714, 0.3877], ["S", "4e", 0.2915, 0.1142, 0.7114], ["S", "4e", 0.3918, 0.6797, 0.4061], ["S", "4e", 0.3827, 0.553, 0.6405], ["S", "4e", 0.3741, 0.684, 0.0507], ["S", "4e", 0.3973, 0.7147, 0.2272], ["S", "4e", 0.3935, 0.5593, 0.8171]], "relaxed_in": "r²SCAN+rVV10", "starting_structure": "a measured one from the Crystallography Open Database"}, "ground_state": {"method": "r²SCAN+rVV10", "program": "dft", "energy_above_hull_meV_per_atom": 0, "magnetic_order": "antiferromagnetic"}, "notes_on_the_results": {"notes": ["The anisotropy is not settled, since the spins' response to spin–orbit coupling comes out unstable. An unstable response may be the method's fault, or the calculated collinear order may be no minimum."]}, "run_times": {"this_calculation": ["r²SCAN single point with force-theorem magnetic anisotropy, stopped by an error, 3 runs (80 atoms, 6 k-points, spin-polarised): 1.8 to 2.2 h each on 16 vCPUs (Intel Xeon), summing to 6.0 h."]}}